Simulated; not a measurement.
{"formula": "ScCoAl", "space_group": "P-62m", "property": "a calculation that gave no result", "of": {"calculation": "magnetocrystalline anisotropy", "settings": {"functional": "r2SCAN", "self-consistent": false}}, "method": {"name": "magnetocrystalline anisotropy, for the crystal as relaxed in r²SCAN", "program": "dft"}, "notes": ["The remaining notes are on the crystal's structure and ground state.", "r²SCAN puts the magnetic metals Cr, Fe and Co too low in energy beside many of their compounds, so one that has been made can seem unstable, most of all where that element is among its competing phases.", "r²SCAN can give a metal moments that are too large, or that the real one lacks, and can choose the wrong order."], "caution": "The crystal's structure or ground state is in some doubt; see the notes after the results.", "structure": {"cell": {"a": 6.806, "c": 3.504}, "sites": [["Sc", "3f", 0.409, 0, 0], ["Co", "1a", 0, 0, 0], ["Co", "2d", "1/3", "2/3", 0.5], ["Al", "3g", 0.7526, 0, 0.5]], "relaxed_in": "r²SCAN", "starting_structure": "a calculated one from the Open Quantum Materials Database"}, "ground_state": {"method": "r²SCAN", "program": "dft", "energy_above_hull_meV_per_atom": 70, "magnetic_order": "antiferromagnetic"}, "notes_on_the_results": {"notes": ["The anisotropy is not settled, since the spins' response to spin–orbit coupling comes out unstable. An unstable response may be the method's fault, or the calculated collinear order may be no minimum.", "The remaining notes are on the crystal's structure and ground state.", "Another structure of this formula, one from the Materials Project in space group Amm2, lies 32 meV per atom below the crystal."]}, "run_times": {"this_calculation": ["r²SCAN single point with force-theorem magnetic anisotropy, stopped by an error, 3 runs (9 atoms, 396 k-points, spin-polarised): 33 to 82 s each on 16 vCPUs, summing to 3.2 min."]}}